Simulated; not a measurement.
{"material": "Pd₂B on ZnO(0001)", "family": "contacts to zinc oxide and gallium oxide", "design": {"semiconductor": "ZnO", "face": "(0001)", "contact": "Pd2B"}, "name": "Pd₂B on ZnO(0001)", "semiconductor": "ZnO", "semiconductor_face": "(0001)", "contact": "Pd2B", "contact_structure": "relaxed from COD 1511294", "contact_space_group": "Pnnm", "spin": "none, so any magnetic order is left out", "terminating_element": null, "segregated_element": null, "method": "Periodic cells of alternating semiconductor and contact, each with two interfaces and its own orientation of the contact, which takes the strain. The learned potential PET-MAD chose each cell's endings and arrangement. Our DFT code then relaxed all but the semiconductor's middle in r²SCAN (PAW, 480 eV). That build's own runs of the bulk crystals set its energies and levels against tables of the crystals' lattices, energies of formation and HSE06 band edges. Those tables and the comparison with measurements were made beforehand, with older builds of our DFT code. The potential searched cell 3 twice, on slabs with 6 and with 12 Å of the contact, and the first structure was kept unless the second was over 0.02 J/m² lower by that potential. A barrier joins r²SCAN's Fermi level to the bulk's HSE06 band edges through the electrostatic potential in that middle, with spin–orbit coupling in the valence edge. It is the named face's, and the interface energy is the mean of that face's and the opposite one's. The interface energy is against the bulk semiconductor and the strained contact, whose strain energy is the learned potential's, at the chemical potentials given, which are in the middle of any range that is left free, and against the pure element for any added atoms. That with no reservoir has each cell at the potentials that favour it least, of those that the two crystals allow. A relaxation has settled once its forces are under 0.12 eV/Å and the next step promises under 0.03 eV, or once they are under 0.35 eV/Å and two steps have gained under 0.03 eV.", "check_against_measurements": {"summary": "This method failed its comparison with measurements on such contacts. Against published electron barriers of 28 contacts on ZnO and β-Ga₂O₃, it was 0.57 eV off (root mean square), and 0.28 eV too low on average. The difference between two contacts was 0.75 eV off, which is worse than the 0.25 eV of predicting none, as it makes barriers vary with the metal far more than measured ones do. Compounds and interface energies are unchecked. That comparison came before the search was made to favour stoichiometric faces, and a rerun of most of its cases was still worse than predicting none. The calculated gaps of ZnO and β-Ga₂O₃ are only 2.50 and 4.19 eV, against a measured 3.35 (as quoted in Allen's thesis, University of Canterbury, 2008) and 4.88 (as quoted by Mock et al., Physical Review B 96, 245205, 2017), so hole barriers are probably too low. So these values are this method's, and aren't known to be a real contact's.", "properties": {}}, "notes": ["on this polar face the barrier is rough, as the potential's slope in the semiconductor's middle is followed in a straight line to the face", "every interface is clean and at 0 K; the search lets the outer 3 to 4 Å of each crystal mix, which for a reactive metal can take up most or all of the contact, as that may be only 11 Å thick", "the search is short and can miss the lowest arrangement, and the barriers have no image lowering or band bending", "the k-mesh is shifted to leave out the zone's centre, so states at a band's very edge aren't sampled; a negative barrier means that the Fermi level lies in the band, and its size is rough", "VASP supplied the band edges' small steps from the k-mesh to the true extrema, and the spin–orbit shift", "in choosing the cells, any more or less O than a stoichiometric face has was priced at whichever end of the semiconductor's range of chemical potentials favours it least", "the search could add or remove outer atoms, so the element that meets the contact needn't be the one that usually ends this face"], "caution": "Some of these results are doubtful; see the notes after them.", "electron_barrier_eV": null, "hole_barrier_eV": null, "hse06_band_gap_eV": 2.5, "interface_energy_J_per_m2": 0.88, "interface_energy_with_no_reservoir_J_per_m2": 0.93, "values_are": "means over the cells", "cells_without_a_result": 0, "barrier_standard_error_eV": null, "barrier_standard_error_is": null, "chemical_potentials_against_the_elements_eV": {"Zn": -1.64, "O": -1.64, "Pd": -0.21, "B": -0.43}, "cells": [{"contact_face": "(011)", "contact_strains_percent": [3.1, -6.9], "area_angstrom2": 54.5, "formula": "B21O54Pd40Zn54", "electron_barrier_eV": null, "hole_barrier_eV": null, "interface_energy_J_per_m2": 0.83, "rough_electron_barrier_at_the_opposite_face_eV": null, "k_mesh": [6, 4, 1], "largest_force_eV_per_angstrom": 0.078, "relaxation_settled": true, "thickest_mixed_layer_angstrom": 0.3, "contact_atoms": 61, "contact_atoms_over_3.6_angstrom_from_the_semiconductors": 38, "structure_from_the_learned_potential": {"lattice_angstrom": [[0.0, 5.61, 0.0], [-9.716, 0.0, 0.0], [-3.849, -0.069, 38.118]], "species": ["B", "B", "B", "B", "Pd", "Pd", "Pd", "Pd", "Pd", "Pd", "Pd", "Pd", "B", "B", "Zn", "B", "B", "Zn", "O", "O", "O", "O", "O", "O", "Zn", "Zn", "Zn", "Zn", "O", "O", "O", "O", "O", "O", "Zn", "Zn", "Zn", "Zn", "Zn", "Zn", "O", "O", "O", "O", "O", "O", "Zn", "Zn", "Zn", "Zn", "Zn", "Zn", "O", "O", "O", "O", "O", "O", "Zn", "Zn", "Zn", "Zn", "Zn", "Zn", "O", "O", "O", "O", "O", "O", "Zn", "Zn", "Zn", "Zn", "Zn", "Zn", "O", "O", "O", "O", "O", "O", "Zn", "Zn", "Zn", "Zn", "Zn", "Zn", "O", "O", "O", "O", "O", "O", "Zn", "Zn", "Zn", "Zn", "Zn", "Zn", "O", "O", "O", "O", "O", "Zn", "O", "Zn", "Zn", "Zn", "Zn", "Zn", "Zn", "O", "O", "O", "O", "O", "O", "Zn", "Zn", "Zn", "Zn", "Zn", "B", "Pd", "Pd", "Pd", "Pd", "Pd", "Pd", "Pd", "Pd", "B", "B", "B", "B", "Pd", "Pd", "Pd", "Pd", "Pd", "Pd", "Pd", "Pd", "B", "B", "B", "B", "Pd", "Pd", "Pd", "Pd", "Pd", "Pd", "Pd", "Pd", "B", "B", "B", "B", "Pd", "Pd", "Pd", "Pd", "Pd", "Pd", "Pd", "Pd"], "cartesian_positions_angstrom": [[-8.239, 1.536, -15.463], [-5.941, 4.294, -15.426], [-1.126, 4.342, -15.371], [-3.418, 1.532, -15.288], [-7.168, 0.069, -14.477], [-7.089, 2.912, -14.37], [-2.209, 2.96, -14.285], [-2.288, 0.144, -14.215], [-9.608, 1.584, -13.699], [-4.605, 4.134, -13.691], [-9.544, 4.378, -13.642], [-4.739, 1.328, -13.586], [-0.867, 3.027, -12.419], [-3.663, 5.504, -12.384], [-7.279, 1.316, -12.318], [-0.201, 0.216, -12.216], [-4.813, 2.772, -12.126], [-7.562, 4.23, -11.924], [-1.203, 3.091, -11.153], [-3.392, 5.374, -11.111], [-0.403, 0.295, -10.936], [-6.57, 0.022, -10.912], [-7.864, 2.58, -10.897], [-5.003, 2.869, -10.853], [-1.792, 4.723, -10.122], [-5.075, 4.749, -10.066], [-9.537, 2.066, -10.059], [-6.452, 1.71, -9.844], [-1.649, 4.676, -8.243], [-4.866, 4.681, -8.184], [-9.706, 1.89, -8.187], [-3.228, 1.87, -8.121], [-8.105, 4.666, -8.082], [-6.448, 1.856, -7.991], [0.022, 5.587, -7.573], [-1.662, 2.784, -7.546], [-3.25, 0.061, -7.531], [-4.764, 2.8, -7.494], [-8.101, 2.863, -7.47], [-6.535, 5.539, -7.449], [-6.473, -0.005, -5.486], [-8.104, 2.797, -5.499], [-3.235, -0.007, -5.549], [-4.849, 2.817, -5.516], [-0.022, 0.008, -5.573], [-1.609, 2.816, -5.558], [-8.122, 4.681, -4.912], [-0.011, 1.86, -4.909], [-4.847, 4.678, -4.895], [-6.469, 1.877, -4.908], [-1.619, 4.674, -4.912], [-3.225, 1.868, -4.918], [-8.097, 4.675, -2.929], [0.0, 1.87, -2.929], [-4.858, 4.675, -2.929], [-6.478, 1.87, -2.929], [-1.619, 4.675, -2.929], [-3.239, 1.87, -2.929], [-6.478, 0.0, -2.296], [-8.097, 2.805, -2.296], [-3.239, 0.0, -2.296], [-4.858, 2.805, -2.296], [0.0, 0.0, -2.296], [-1.619, 2.805, -2.296], [-6.478, 0.0, -0.316], [-8.097, 2.805, -0.316], [-3.239, 0.0, -0.316], [-4.858, 2.805, -0.316], [0.0, 0.0, -0.316], [-1.619, 2.805, -0.316], [-8.097, 4.675, 0.316], [0.0, 1.87, 0.316], [-4.858, 4.675, 0.316], [-6.478, 1.87, 0.316], [-1.619, 4.675, 0.316], [-3.239, 1.87, 0.316], [-8.097, 4.675, 2.296], [0.0, 1.87, 2.296], [-4.858, 4.675, 2.296], [-6.478, 1.87, 2.296], [-1.619, 4.675, 2.296], [-3.239, 1.87, 2.296], [-6.478, 0.0, 2.929], [-8.097, 2.805, 2.929], [-3.239, 0.0, 2.929], [-4.858, 2.805, 2.929], [0.0, 0.0, 2.929], [-1.619, 2.805, 2.929], [-6.488, 0.004, 4.914], [-8.105, 2.804, 4.921], [-3.232, -0.004, 4.913], [-4.863, 2.799, 4.898], [-0.003, 0.003, 4.928], [-1.608, 2.811, 4.924], [-8.1, 4.671, 5.527], [0.001, 1.868, 5.548], [-4.863, 4.668, 5.494], [-6.478, 1.875, 5.529], [-1.62, 4.675, 5.542], [-3.241, 1.874, 5.499], [-3.242, 1.882, 7.473], [-4.865, 4.662, 7.467], [-9.715, 1.844, 7.564], [-8.108, 4.668, 7.53], [-6.471, 1.887, 7.513], [-9.708, 5.588, 8.105], [-1.617, 4.687, 7.556], [-1.638, 2.792, 8.113], [-3.28, 0.022, 8.069], [-6.464, 0.004, 8.077], [-4.842, 2.814, 8.144], [-8.089, 2.798, 8.144], [-2.163, 4.552, 10.85], [-1.69, 2.805, 10.079], [-6.437, 0.046, 10.036], [-3.41, 0.077, 10.034], [-4.801, 2.837, 10.119], [-8.078, 2.799, 10.124], [-9.561, 5.434, 10.352], [-6.43, 1.889, 10.759], [-4.917, 4.68, 10.902], [-3.254, 1.833, 10.936], [-7.679, 4.534, 10.986], [-9.731, 2.277, 11.006], [-0.103, 5.299, 11.653], [-1.165, 3.661, 12.934], [-6.14, 3.513, 12.951], [-1.247, 0.891, 12.838], [-5.955, 0.702, 12.98], [-3.617, 4.934, 13.417], [-8.49, 2.176, 13.482], [-3.64, 2.156, 13.522], [-8.523, 5.002, 13.417], [0.1, 3.565, 14.56], [-4.812, 3.615, 14.498], [-7.298, 0.79, 14.478], [-2.552, 0.734, 14.548], [-1.239, 4.969, 15.532], [-6.069, 2.185, 15.538], [-1.219, 2.156, 15.491], [-6.086, 4.979, 15.552], [-8.498, 0.516, 16.236], [-3.652, 0.513, 16.312], [-8.518, 3.323, 16.315], [-3.656, 3.323, 16.272], [-2.424, 4.721, 17.258], [-7.305, 4.758, 17.278], [-0.042, 1.897, 17.23], [-4.876, 1.949, 17.27], [-1.214, 0.525, 18.266], [-6.076, 0.553, 18.276], [-1.227, 3.33, 18.249], [-6.092, 3.355, 18.268], [-8.493, 4.51, 19.044], [-3.649, 4.527, 19.002], [-8.518, 1.706, 18.982], [-3.673, 1.718, 19.032], [-2.455, 3.14, 19.988], [-7.288, 3.078, 20.011], [0.028, 0.33, 20.014], [-4.883, 0.317, 20.017], [-1.234, 4.561, 20.954], [-6.096, 4.525, 20.998], [-1.208, 1.761, 20.947], [-6.078, 1.719, 21.059], [-8.489, 2.847, 21.763], [-3.626, 2.912, 21.769], [-8.52, 0.062, 21.806], [-3.706, 0.088, 21.77]]}, "structure_relaxed_in_r2scan": {"lattice_angstrom": [[0.0, 5.61, 0.0], [-9.716, 0.0, 0.0], [-3.816, -0.054, 38.042]], "species": ["B", "B", "B", "B", "Pd", "Pd", "Pd", "Pd", "Pd", "Pd", "Pd", "Pd", "B", "B", "Zn", "B", "B", "Zn", "O", "O", "O", "O", "O", "O", "Zn", "Zn", "Zn", "Zn", "O", "O", "O", "O", "O", "O", "Zn", "Zn", "Zn", "Zn", "Zn", "Zn", "O", "O", "O", "O", "O", "O", "Zn", "Zn", "Zn", "Zn", "Zn", "Zn", "O", "O", "O", "O", "O", "O", "Zn", "Zn", "Zn", "Zn", "Zn", "Zn", "O", "O", "O", "O", "O", "O", "Zn", "Zn", "Zn", "Zn", "Zn", "Zn", "O", "O", "O", "O", "O", "O", "Zn", "Zn", "Zn", "Zn", "Zn", "Zn", "O", "O", "O", "O", "O", "O", "Zn", "Zn", "Zn", "Zn", "Zn", "Zn", "O", "O", "O", "O", "O", "Zn", "O", "Zn", "Zn", "Zn", "Zn", "Zn", "Zn", "O", "O", "O", "O", "O", "O", "Zn", "Zn", "Zn", "Zn", "Zn", "B", "Pd", "Pd", "Pd", "Pd", "Pd", "Pd", "Pd", "Pd", "B", "B", "B", "B", "Pd", "Pd", "Pd", "Pd", "Pd", "Pd", "Pd", "Pd", "B", "B", "B", "B", "Pd", "Pd", "Pd", "Pd", "Pd", "Pd", "Pd", "Pd", "B", "B", "B", "B", "Pd", "Pd", "Pd", "Pd", "Pd", "Pd", "Pd", "Pd"], "cartesian_positions_angstrom": [[-8.322, 1.554, -15.395], [-5.94, 4.347, -15.342], [-1.145, 4.376, -15.315], [-3.483, 1.584, -15.227], [-7.221, 0.075, -14.47], [-7.134, 2.923, -14.413], [-2.228, 2.966, -14.27], [-2.33, 0.147, -14.238], [-9.634, 1.553, -13.648], [-4.639, 4.102, -13.636], [-9.57, 4.342, -13.585], [-4.764, 1.296, -13.54], [-0.938, 2.943, -12.401], [-3.651, 5.473, -12.386], [-7.229, 1.353, -12.339], [-0.188, 0.202, -12.165], [-4.775, 2.734, -12.072], [-7.524, 4.243, -11.96], [-1.248, 3.035, -11.13], [-3.365, 5.387, -11.108], [-0.339, 0.235, -10.875], [-6.585, 0.031, -10.891], [-7.834, 2.602, -10.902], [-4.942, 2.839, -10.792], [-1.79, 4.689, -10.126], [-5.062, 4.758, -10.098], [-9.507, 2.057, -10.081], [-6.441, 1.723, -9.842], [-1.65, 4.673, -8.244], [-4.864, 4.689, -8.204], [-9.696, 1.893, -8.202], [-3.222, 1.875, -8.1], [-8.104, 4.667, -8.06], [-6.442, 1.86, -7.985], [0.019, 5.593, -7.582], [-1.646, 2.784, -7.549], [-3.249, 0.061, -7.537], [-4.76, 2.814, -7.497], [-8.097, 2.86, -7.467], [-6.526, 5.541, -7.454], [-6.47, -0.007, -5.486], [-8.102, 2.794, -5.494], [-3.235, -0.01, -5.55], [-4.846, 2.818, -5.514], [-0.023, 0.008, -5.574], [-1.603, 2.814, -5.556], [-8.122, 4.683, -4.921], [-0.008, 1.859, -4.91], [-4.845, 4.678, -4.896], [-6.464, 1.876, -4.911], [-1.618, 4.673, -4.916], [-3.222, 1.868, -4.927], [-8.097, 4.675, -2.929], [0.0, 1.87, -2.929], [-4.858, 4.675, -2.929], [-6.478, 1.87, -2.929], [-1.619, 4.675, -2.929], [-3.239, 1.87, -2.929], [-6.478, 0.0, -2.296], [-8.097, 2.805, -2.296], [-3.239, 0.0, -2.296], [-4.858, 2.805, -2.296], [0.0, 0.0, -2.296], [-1.619, 2.805, -2.296], [-6.478, 0.0, -0.316], [-8.097, 2.805, -0.316], [-3.239, 0.0, -0.316], [-4.858, 2.805, -0.316], [0.0, 0.0, -0.316], [-1.619, 2.805, -0.316], [-8.097, 4.675, 0.316], [0.0, 1.87, 0.316], [-4.858, 4.675, 0.316], [-6.478, 1.87, 0.316], [-1.619, 4.675, 0.316], [-3.239, 1.87, 0.316], [-8.097, 4.675, 2.296], [0.0, 1.87, 2.296], [-4.858, 4.675, 2.296], [-6.478, 1.87, 2.296], [-1.619, 4.675, 2.296], [-3.239, 1.87, 2.296], [-6.478, 0.0, 2.929], [-8.097, 2.805, 2.929], [-3.239, 0.0, 2.929], [-4.858, 2.805, 2.929], [0.0, 0.0, 2.929], [-1.619, 2.805, 2.929], [-6.472, 0.017, 4.91], [-8.092, 2.816, 4.916], [-3.216, 0.013, 4.905], [-4.85, 2.809, 4.896], [0.013, 0.022, 4.919], [-1.594, 2.829, 4.918], [-8.087, 4.685, 5.532], [0.012, 1.886, 5.562], [-4.843, 4.682, 5.497], [-6.467, 1.89, 5.54], [-1.602, 4.696, 5.55], [-3.223, 1.89, 5.514], [-3.207, 1.918, 7.482], [-4.825, 4.688, 7.46], [-9.696, 1.892, 7.567], [-8.077, 4.699, 7.522], [-6.452, 1.916, 7.52], [-9.671, 5.635, 8.135], [-1.58, 4.736, 7.546], [-1.614, 2.849, 8.152], [-3.247, 0.053, 8.107], [-6.428, 0.024, 8.081], [-4.813, 2.844, 8.16], [-8.07, 2.836, 8.177], [-2.063, 4.688, 10.948], [-1.651, 2.949, 10.109], [-6.34, 0.052, 10.031], [-3.357, 0.131, 10.058], [-4.771, 2.862, 10.124], [-8.041, 2.836, 10.154], [-9.406, 5.482, 10.23], [-6.389, 1.889, 10.748], [-4.83, 4.683, 10.945], [-3.196, 1.91, 10.958], [-7.591, 4.568, 11.016], [-9.719, 2.43, 11.099], [0.06, 5.643, 11.511], [-1.359, 3.524, 13.032], [-6.213, 3.43, 12.933], [-1.307, 0.828, 12.765], [-6.047, 0.59, 12.935], [-3.694, 4.853, 13.473], [-8.531, 2.112, 13.515], [-3.744, 2.039, 13.544], [-8.648, 4.946, 13.365], [0.001, 3.479, 14.514], [-4.876, 3.506, 14.478], [-7.367, 0.662, 14.444], [-2.548, 0.651, 14.506], [-1.265, 4.908, 15.512], [-6.116, 2.069, 15.478], [-1.276, 2.079, 15.499], [-6.137, 4.881, 15.496], [-8.525, 0.466, 16.247], [-3.692, 0.459, 16.278], [-8.57, 3.278, 16.287], [-3.725, 3.287, 16.287], [-2.467, 4.68, 17.236], [-7.329, 4.682, 17.234], [-0.066, 1.855, 17.21], [-4.918, 1.869, 17.22], [-1.237, 0.48, 18.234], [-6.09, 0.474, 18.223], [-1.26, 3.292, 18.211], [-6.137, 3.28, 18.219], [-8.515, 4.501, 19.022], [-3.678, 4.518, 19.004], [-8.536, 1.696, 18.978], [-3.7, 1.71, 18.994], [-2.474, 3.129, 19.962], [-7.318, 3.09, 19.991], [0.007, 0.317, 19.99], [-4.901, 0.325, 19.992], [-1.223, 4.521, 20.92], [-6.102, 4.513, 20.957], [-1.249, 1.724, 20.909], [-6.126, 1.708, 21.01], [-8.534, 2.876, 21.729], [-3.666, 2.926, 21.726], [-8.527, 0.101, 21.767], [-3.709, 0.102, 21.727]]}}, {"contact_face": "(111)", "contact_strains_percent": [1.6, -4.2], "area_angstrom2": 63.6, "formula": "B24O63Pd48Zn63", "electron_barrier_eV": null, "hole_barrier_eV": null, "interface_energy_J_per_m2": 0.94, "rough_electron_barrier_at_the_opposite_face_eV": null, "k_mesh": [6, 2, 1], "largest_force_eV_per_angstrom": 0.061, "relaxation_settled": true, "thickest_mixed_layer_angstrom": 0.0, "contact_atoms": 72, "contact_atoms_over_3.6_angstrom_from_the_semiconductors": 49, "structure_from_the_learned_potential": {"lattice_angstrom": [[0.0, 5.61, 0.0], [-11.336, -2.805, 0.0], [0.5, 2.019, 38.09]], "species": ["Pd", "Pd", "Pd", "Pd", "B", "B", "Pd", "Pd", "Pd", "Pd", "B", "B", "Pd", "Pd", "Pd", "Pd", "Pd", "Pd", "Pd", "Pd", "B", "B", "B", "O", "O", "O", "O", "O", "O", "O", "Zn", "Zn", "Zn", "Zn", "Zn", "Zn", "Zn", "O", "O", "O", "O", "O", "O", "O", "Zn", "Zn", "Zn", "Zn", "Zn", "Zn", "Zn", "O", "O", "O", "O", "O", "O", "O", "Zn", "Zn", "Zn", "Zn", "Zn", "Zn", "Zn", "O", "O", "O", "O", "O", "O", "O", "Zn", "Zn", "Zn", "Zn", "Zn", "Zn", "Zn", "O", "O", "O", "O", "O", "O", "O", "Zn", "Zn", "Zn", "Zn", "Zn", "Zn", "Zn", "O", "O", "O", "O", "O", "O", "O", "Zn", "Zn", "Zn", "Zn", "Zn", "Zn", "Zn", "O", "O", "O", "O", "O", "O", "O", "Zn", "Zn", "Zn", "Zn", "Zn", "Zn", "Zn", "O", "O", "O", "O", "O", "O", "O", "Zn", "Zn", "Zn", "Zn", "Zn", "Zn", "Zn", "O", "O", "O", "O", "O", "O", "O", "Zn", "Zn", "Zn", "Zn", "Zn", "Zn", "Zn", "B", "Pd", "Pd", "Pd", "Pd", "B", "B", "Pd", "Pd", "Pd", "Pd", "B", "B", "Pd", "Pd", "Pd", "Pd", "B", "B", "Pd", "Pd", "Pd", "Pd", "B", "B", "Pd", "Pd", "Pd", "Pd", "B", "B", "Pd", "Pd", "Pd", "Pd", "B", "B", "Pd", "Pd", "Pd", "Pd", "B", "B", "Pd", "Pd", "Pd", "Pd", "B", "B"], "cartesian_positions_angstrom": [[-0.874, 4.563, -15.75], [-6.546, 0.308, -15.72], [-9.39, 1.026, -15.7], [-3.675, -0.394, -15.635], [-11.21, -0.073, -15.437], [-5.506, 4.128, -15.359], [-7.436, 3.073, -15.27], [-1.751, 1.674, -15.243], [-4.598, 2.3, -15.159], [-10.247, -1.84, -15.147], [-7.809, 1.264, -14.243], [-2.03, -0.179, -14.165], [-8.42, -0.559, -13.464], [-0.062, 3.275, -13.376], [-2.868, 3.662, -13.382], [-5.656, -1.347, -13.318], [-6.121, 1.337, -13.016], [-9.103, 2.134, -12.944], [-0.581, 0.508, -12.904], [-3.322, 0.99, -12.838], [-4.638, 2.735, -12.238], [-1.654, 2.361, -12.184], [-9.75, 0.228, -12.09], [-4.771, 2.846, -10.857], [-1.61, 2.678, -10.823], [-9.753, 0.007, -10.754], [-8.145, 2.818, -10.788], [-6.441, 0.036, -10.813], [-0.014, 5.591, -10.717], [-3.239, -0.01, -10.698], [-1.632, 4.683, -10.195], [-7.95, -0.978, -10.22], [-6.596, 1.85, -10.206], [-4.875, -0.825, -10.137], [-9.718, 2.01, -10.061], [-11.315, -1.051, -10.022], [-3.264, 1.767, -10.0], [-6.466, 1.891, -8.23], [-1.62, 4.647, -8.203], [-8.096, -0.922, -8.231], [-4.865, -0.943, -8.173], [-11.332, -0.932, -8.112], [-3.24, 1.877, -8.098], [-9.714, 1.867, -8.125], [-6.486, 0.022, -7.545], [-8.077, 2.829, -7.53], [-3.236, -0.038, -7.507], [-0.022, 5.579, -7.49], [-9.679, -0.006, -7.497], [-4.89, 2.816, -7.494], [-1.615, 2.82, -7.466], [-9.708, 0.0, -5.54], [-6.48, 0.007, -5.575], [-8.092, 2.812, -5.565], [-3.24, -0.003, -5.549], [-4.865, 2.808, -5.539], [-0.003, -0.002, -5.537], [-1.619, 2.806, -5.521], [0.008, 1.869, -4.893], [-8.087, -0.935, -4.896], [-9.708, 1.874, -4.9], [-4.868, -0.929, -4.898], [-6.485, 1.867, -4.896], [-1.624, 4.678, -4.885], [-3.247, 1.866, -4.896], [0.0, 1.87, -2.929], [-8.097, -0.935, -2.929], [-9.716, 1.87, -2.929], [-4.858, -0.935, -2.929], [-6.478, 1.87, -2.929], [-1.619, 4.675, -2.929], [-3.239, 1.87, -2.929], [-9.716, 0.0, -2.296], [-6.478, 0.0, -2.296], [-8.097, 2.805, -2.296], [-3.239, 0.0, -2.296], [-4.858, 2.805, -2.296], [0.0, 0.0, -2.296], [-1.619, 2.805, -2.296], [-9.716, 0.0, -0.316], [-6.478, 0.0, -0.316], [-8.097, 2.805, -0.316], [-3.239, 0.0, -0.316], [-4.858, 2.805, -0.316], [0.0, 0.0, -0.316], [-1.619, 2.805, -0.316], [0.0, 1.87, 0.316], [-8.097, -0.935, 0.316], [-9.716, 1.87, 0.316], [-4.858, -0.935, 0.316], [-6.478, 1.87, 0.316], [-1.619, 4.675, 0.316], [-3.239, 1.87, 0.316], [0.0, 1.87, 2.296], [-8.097, -0.935, 2.296], [-9.716, 1.87, 2.296], [-4.858, -0.935, 2.296], [-6.478, 1.87, 2.296], [-1.619, 4.675, 2.296], [-3.239, 1.87, 2.296], [-9.716, 0.0, 2.929], [-6.478, 0.0, 2.929], [-8.097, 2.805, 2.929], [-3.239, 0.0, 2.929], [-4.858, 2.805, 2.929], [0.0, 0.0, 2.929], [-1.619, 2.805, 2.929], [-9.722, -0.001, 4.914], [-6.482, -0.005, 4.898], [-8.103, 2.803, 4.908], [-3.231, 0.0, 4.916], [-4.855, 2.795, 4.915], [-0.002, 0.01, 4.922], [-1.613, 2.802, 4.927], [0.008, 1.872, 5.552], [-8.098, -0.936, 5.519], [-9.72, 1.866, 5.527], [-4.864, -0.934, 5.5], [-6.488, 1.859, 5.51], [-1.613, 4.675, 5.525], [-3.236, 1.866, 5.527], [-4.865, -0.929, 7.477], [-8.088, -0.937, 7.497], [-6.495, 1.843, 7.49], [-9.73, 1.864, 7.513], [-1.61, 4.662, 7.529], [-3.223, 1.87, 7.539], [-11.331, -0.92, 7.568], [-1.619, 2.808, 8.078], [-4.888, 2.81, 8.048], [-8.102, 2.805, 8.093], [-3.249, -0.025, 8.103], [-11.334, 2.802, 8.138], [-6.476, -0.015, 8.15], [-9.676, 0.002, 8.152], [-4.968, 2.815, 10.011], [-3.266, -0.067, 10.063], [-8.132, 2.818, 10.065], [0.004, 0.03, 10.114], [-9.57, 0.02, 10.134], [-6.435, -0.024, 10.134], [-1.614, 2.848, 10.346], [-6.569, 1.845, 10.775], [-3.688, 1.663, 10.826], [-9.703, 1.867, 10.838], [-4.852, -1.025, 10.884], [-10.963, -1.012, 10.943], [-7.96, -0.997, 10.932], [-1.621, 5.109, 11.084], [-1.802, 2.803, 11.668], [-8.006, 2.473, 12.97], [-5.134, 1.881, 12.998], [-10.817, -2.462, 13.048], [-2.354, 1.177, 13.008], [-4.248, 0.048, 13.095], [-9.8, 1.373, 13.151], [-3.082, 3.942, 13.132], [-6.071, -0.981, 13.267], [-0.329, 3.114, 13.211], [-8.854, -0.41, 13.432], [-6.443, 2.82, 14.311], [-0.727, 1.35, 14.377], [-6.8, 0.905, 15.299], [-3.995, 0.131, 15.217], [-1.143, 5.051, 15.281], [-9.642, 1.587, 15.287], [-2.996, 3.965, 15.419], [-8.651, -0.204, 15.506], [-4.858, 2.95, 15.734], [-7.691, 3.618, 15.81], [-2.051, 2.185, 15.794], [-10.543, -1.251, 15.805], [-10.927, 2.481, 16.707], [-5.231, 1.088, 16.684], [-2.798, 4.196, 17.583], [-8.447, -0.009, 17.628], [-11.297, 0.662, 17.702], [-5.61, -0.744, 17.687], [-1.835, 2.405, 17.911], [-7.48, -1.81, 17.93], [-3.691, 1.313, 18.114], [-9.352, 2.721, 18.11], [-0.856, 0.59, 18.155], [-6.496, 1.993, 18.164], [-9.716, 0.885, 19.079], [-4.044, -0.534, 19.08], [-1.603, 2.568, 20.01], [-7.259, -1.646, 20.021], [-10.079, -0.967, 20.024], [-4.403, 3.231, 20.045], [-0.615, 0.766, 20.246], [-6.261, 2.15, 20.27], [-2.482, -0.306, 20.489], [-8.15, 1.11, 20.472], [-10.98, 1.767, 20.534], [-5.273, 0.358, 20.572], [-8.563, -0.698, 21.471], [-2.873, 3.481, 21.491]]}, "structure_relaxed_in_r2scan": {"lattice_angstrom": [[0.0, 5.61, 0.0], [-11.336, -2.805, 0.0], [0.517, 2.027, 38.073]], "species": ["Pd", "Pd", "Pd", "Pd", "B", "B", "Pd", "Pd", "Pd", "Pd", "B", "B", "Pd", "Pd", "Pd", "Pd", "Pd", "Pd", "Pd", "Pd", "B", "B", "B", "O", "O", "O", "O", "O", "O", "O", "Zn", "Zn", "Zn", "Zn", "Zn", "Zn", "Zn", "O", "O", "O", "O", "O", "O", "O", "Zn", "Zn", "Zn", "Zn", "Zn", "Zn", "Zn", "O", "O", "O", "O", "O", "O", "O", "Zn", "Zn", "Zn", "Zn", "Zn", "Zn", "Zn", "O", "O", "O", "O", "O", "O", "O", "Zn", "Zn", "Zn", "Zn", "Zn", "Zn", "Zn", "O", "O", "O", "O", "O", "O", "O", "Zn", "Zn", "Zn", "Zn", "Zn", "Zn", "Zn", "O", "O", "O", "O", "O", "O", "O", "Zn", "Zn", "Zn", "Zn", "Zn", "Zn", "Zn", "O", "O", "O", "O", "O", "O", "O", "Zn", "Zn", "Zn", "Zn", "Zn", "Zn", "Zn", "O", "O", "O", "O", "O", "O", "O", "Zn", "Zn", "Zn", "Zn", "Zn", "Zn", "Zn", "O", "O", "O", "O", "O", "O", "O", "Zn", "Zn", "Zn", "Zn", "Zn", "Zn", "Zn", "B", "Pd", "Pd", "Pd", "Pd", "B", "B", "Pd", "Pd", "Pd", "Pd", "B", "B", "Pd", "Pd", "Pd", "Pd", "B", "B", "Pd", "Pd", "Pd", "Pd", "B", "B", "Pd", "Pd", "Pd", "Pd", "B", "B", "Pd", "Pd", "Pd", "Pd", "B", "B", "Pd", "Pd", "Pd", "Pd", "B", "B", "Pd", "Pd", "Pd", "Pd", "B", "B"], "cartesian_positions_angstrom": [[-0.882, 4.563, -15.729], [-6.595, 0.278, -15.706], [-9.401, 1.011, -15.698], [-3.688, -0.392, -15.626], [-11.216, -0.09, -15.466], [-5.527, 4.118, -15.39], [-7.437, 3.056, -15.275], [-1.748, 1.664, -15.262], [-4.591, 2.31, -15.168], [-10.248, -1.861, -15.157], [-7.829, 1.253, -14.25], [-2.057, -0.173, -14.192], [-8.448, -0.576, -13.46], [-0.042, 3.216, -13.384], [-2.867, 3.65, -13.373], [-5.665, -1.333, -13.345], [-6.121, 1.352, -13.039], [-9.125, 2.14, -12.963], [-0.596, 0.456, -12.913], [-3.329, 0.99, -12.856], [-4.641, 2.755, -12.252], [-1.64, 2.348, -12.19], [-9.729, 0.261, -12.08], [-4.776, 2.836, -10.874], [-1.602, 2.665, -10.824], [-9.738, 0.033, -10.744], [-8.15, 2.823, -10.755], [-6.429, 0.031, -10.781], [-0.004, 5.604, -10.688], [-3.233, -0.012, -10.637], [-1.62, 4.684, -10.208], [-7.947, -0.97, -10.228], [-6.595, 1.852, -10.219], [-4.867, -0.837, -10.133], [-9.718, 2.012, -10.037], [-11.307, -1.03, -10.023], [-3.261, 1.781, -10.011], [-6.463, 1.89, -8.224], [-1.613, 4.643, -8.195], [-8.098, -0.92, -8.219], [-4.866, -0.948, -8.156], [-11.329, -0.928, -8.105], [-3.238, 1.882, -8.099], [-9.713, 1.867, -8.097], [-6.485, 0.022, -7.556], [-8.07, 2.832, -7.538], [-3.232, -0.036, -7.528], [-0.022, 5.584, -7.495], [-9.677, -0.007, -7.491], [-4.886, 2.812, -7.493], [-1.614, 2.82, -7.468], [-9.707, -0.002, -5.526], [-6.478, 0.007, -5.571], [-8.09, 2.811, -5.559], [-3.238, -0.005, -5.552], [-4.864, 2.805, -5.528], [-0.005, -0.003, -5.53], [-1.619, 2.804, -5.513], [0.008, 1.869, -4.898], [-8.082, -0.935, -4.903], [-9.707, 1.876, -4.908], [-4.865, -0.928, -4.908], [-6.484, 1.866, -4.903], [-1.625, 4.678, -4.893], [-3.245, 1.862, -4.904], [0.0, 1.87, -2.929], [-8.097, -0.935, -2.929], [-9.716, 1.87, -2.929], [-4.858, -0.935, -2.929], [-6.478, 1.87, -2.929], [-1.619, 4.675, -2.929], [-3.239, 1.87, -2.929], [-9.716, 0.0, -2.296], [-6.478, 0.0, -2.296], [-8.097, 2.805, -2.296], [-3.239, 0.0, -2.296], [-4.858, 2.805, -2.296], [0.0, 0.0, -2.296], [-1.619, 2.805, -2.296], [-9.716, 0.0, -0.316], [-6.478, 0.0, -0.316], [-8.097, 2.805, -0.316], [-3.239, 0.0, -0.316], [-4.858, 2.805, -0.316], [0.0, 0.0, -0.316], [-1.619, 2.805, -0.316], [0.0, 1.87, 0.316], [-8.097, -0.935, 0.316], [-9.716, 1.87, 0.316], [-4.858, -0.935, 0.316], [-6.478, 1.87, 0.316], [-1.619, 4.675, 0.316], [-3.239, 1.87, 0.316], [0.0, 1.87, 2.296], [-8.097, -0.935, 2.296], [-9.716, 1.87, 2.296], [-4.858, -0.935, 2.296], [-6.478, 1.87, 2.296], [-1.619, 4.675, 2.296], [-3.239, 1.87, 2.296], [-9.716, 0.0, 2.929], [-6.478, 0.0, 2.929], [-8.097, 2.805, 2.929], [-3.239, 0.0, 2.929], [-4.858, 2.805, 2.929], [0.0, 0.0, 2.929], [-1.619, 2.805, 2.929], [-9.725, -0.005, 4.904], [-6.481, -0.009, 4.887], [-8.103, 2.8, 4.898], [-3.229, 0.0, 4.908], [-4.851, 2.792, 4.906], [-0.005, 0.01, 4.914], [-1.613, 2.802, 4.912], [0.004, 1.874, 5.572], [-8.098, -0.936, 5.528], [-9.721, 1.865, 5.534], [-4.862, -0.935, 5.51], [-6.486, 1.856, 5.518], [-1.613, 4.67, 5.544], [-3.229, 1.867, 5.548], [-4.866, -0.933, 7.471], [-8.088, -0.939, 7.488], [-6.494, 1.833, 7.479], [-9.732, 1.858, 7.501], [-1.612, 4.649, 7.531], [-3.214, 1.869, 7.541], [-11.338, -0.915, 7.567], [-1.62, 2.806, 8.162], [-4.889, 2.804, 8.067], [-8.1, 2.8, 8.109], [-3.249, -0.03, 8.13], [-11.332, 2.8, 8.155], [-6.477, -0.022, 8.18], [-9.675, 0.0, 8.181], [-4.981, 2.802, 10.012], [-3.268, -0.076, 10.074], [-8.131, 2.812, 10.057], [0.007, 0.028, 10.108], [-9.558, 0.018, 10.143], [-6.427, -0.03, 10.146], [-1.619, 2.823, 10.338], [-6.589, 1.838, 10.81], [-3.734, 1.637, 10.869], [-9.696, 1.871, 10.871], [-4.849, -1.052, 10.916], [-10.906, -1.041, 10.999], [-7.945, -1.016, 10.968], [-1.605, 5.138, 11.11], [-1.82, 2.801, 11.658], [-8.043, 2.48, 12.994], [-5.145, 1.891, 13.014], [-10.868, -2.513, 13.057], [-2.379, 1.17, 13.005], [-4.26, 0.054, 13.083], [-9.797, 1.344, 13.134], [-3.066, 3.958, 13.118], [-6.092, -0.959, 13.258], [-0.348, 3.112, 13.179], [-8.874, -0.438, 13.451], [-6.462, 2.838, 14.301], [-0.728, 1.367, 14.362], [-6.807, 0.924, 15.298], [-4.01, 0.137, 15.206], [-1.155, 5.068, 15.289], [-9.653, 1.576, 15.277], [-2.991, 3.981, 15.416], [-8.634, -0.194, 15.521], [-4.858, 2.968, 15.695], [-7.684, 3.629, 15.814], [-2.053, 2.192, 15.776], [-10.527, -1.247, 15.765], [-10.917, 2.491, 16.692], [-5.218, 1.109, 16.668], [-2.807, 4.185, 17.574], [-8.45, -0.007, 17.63], [-11.304, 0.669, 17.695], [-5.62, -0.716, 17.694], [-1.824, 2.399, 17.884], [-7.476, -1.806, 17.92], [-3.675, 1.322, 18.087], [-9.343, 2.721, 18.094], [-0.839, 0.599, 18.14], [-6.466, 2.023, 18.148], [-9.714, 0.89, 19.063], [-4.029, -0.534, 19.051], [-1.618, 2.561, 19.996], [-7.276, -1.658, 20.015], [-10.088, -0.952, 20.022], [-4.414, 3.244, 20.054], [-0.615, 0.776, 20.241], [-6.263, 2.154, 20.251], [-2.469, -0.304, 20.46], [-8.128, 1.096, 20.446], [-10.96, 1.787, 20.518], [-5.233, 0.389, 20.541], [-8.553, -0.703, 21.45], [-2.863, 3.49, 21.462]]}}, {"contact_face": "(101)", "contact_strains_percent": [-1.0, -5.4], "area_angstrom2": 54.5, "formula": "B18O54Pd40Zn54", "electron_barrier_eV": null, "hole_barrier_eV": null, "interface_energy_J_per_m2": 0.87, "rough_electron_barrier_at_the_opposite_face_eV": null, "k_mesh": [6, 4, 1], "largest_force_eV_per_angstrom": 0.118, "relaxation_settled": true, "thickest_mixed_layer_angstrom": 0.0, "contact_atoms": 58, "contact_atoms_over_3.6_angstrom_from_the_semiconductors": 38, "structure_from_the_learned_potential": {"lattice_angstrom": [[-0.0, 5.61, 0.0], [-9.716, -0.0, 0.0], [0.0, -0.121, 37.373]], "species": ["B", "B", "B", "B", "Pd", "Pd", "Pd", "Pd", "Pd", "Pd", "Pd", "Pd", "B", "B", "O", "O", "O", "O", "O", "O", "Zn", "Zn", "Zn", "Zn", "Zn", "Zn", "O", "O", "O", "O", "O", "O", "Zn", "Zn", "Zn", "Zn", "Zn", "Zn", "O", "O", "O", "O", "O", "O", "Zn", "Zn", "Zn", "Zn", "Zn", "Zn", "O", "O", "O", "O", "O", "O", "Zn", "Zn", "Zn", "Zn", "Zn", "Zn", "O", "O", "O", "O", "O", "O", "Zn", "Zn", "Zn", "Zn", "Zn", "Zn", "O", "O", "O", "O", "O", "O", "Zn", "Zn", "Zn", "Zn", "Zn", "Zn", "O", "O", "O", "O", "O", "O", "Zn", "Zn", "Zn", "Zn", "Zn", "Zn", "O", "O", "O", "O", "O", "O", "Zn", "Zn", "Zn", "Zn", "Zn", "Zn", "O", "O", "O", "O", "O", "O", "Zn", "Zn", "Zn", "Zn", "Zn", "Zn", "Pd", "Pd", "Pd", "Pd", "Pd", "Pd", "Pd", "Pd", "B", "B", "B", "B", "Pd", "Pd", "Pd", "Pd", "Pd", "Pd", "Pd", "Pd", "B", "B", "B", "B", "Pd", "Pd", "Pd", "Pd", "Pd", "Pd", "Pd", "Pd", "B", "B", "B", "B", "Pd", "Pd", "Pd", "Pd", "Pd", "Pd", "Pd", "Pd"], "cartesian_positions_angstrom": [[-7.714, 5.276, -14.672], [-0.384, 2.477, -14.673], [-4.885, 2.31, -14.083], [-3.207, 5.113, -14.082], [-6.184, 4.173, -13.768], [-1.904, 1.368, -13.763], [-6.758, 1.414, -13.874], [-1.331, 4.222, -13.866], [-9.156, 2.502, -12.859], [-8.649, 5.308, -12.856], [-4.35, 0.618, -12.744], [-3.744, 3.422, -12.744], [-6.594, -0.033, -12.182], [-1.486, 2.773, -12.18], [-6.48, 5.603, -10.835], [-1.613, 2.798, -10.834], [-8.119, 2.743, -10.778], [-9.687, 5.548, -10.774], [-3.298, 0.036, -10.72], [-4.792, 2.84, -10.719], [-6.449, 2.016, -10.204], [-1.642, 4.821, -10.204], [-8.207, 4.529, -10.098], [-9.597, 1.725, -10.097], [-4.787, 4.634, -10.048], [-3.302, 1.83, -10.046], [-6.469, 1.869, -8.22], [-1.626, 4.674, -8.22], [-0.005, 1.862, -8.158], [-8.089, 4.667, -8.158], [-4.873, 4.687, -8.11], [-3.222, 1.882, -8.108], [-4.874, 2.798, -7.495], [-3.222, 5.603, -7.495], [-8.082, 2.786, -7.512], [-0.013, 5.59, -7.512], [-1.601, 2.83, -7.507], [-6.495, 0.025, -7.507], [-6.483, 0.006, -5.544], [-8.096, 2.802, -5.552], [-3.235, 0.0, -5.536], [-4.862, 2.805, -5.536], [-0.001, -0.002, -5.552], [-1.614, 2.811, -5.544], [-8.099, 4.671, -4.899], [0.001, 1.866, -4.899], [-4.863, 4.679, -4.899], [-6.48, 1.87, -4.89], [-1.618, 4.675, -4.89], [-3.235, 1.874, -4.899], [-8.097, 4.675, -2.929], [-0.0, 1.87, -2.929], [-4.858, 4.675, -2.929], [-6.478, 1.87, -2.929], [-1.619, 4.675, -2.929], [-3.239, 1.87, -2.929], [-6.478, -0.0, -2.296], [-8.097, 2.805, -2.296], [-3.239, -0.0, -2.296], [-4.858, 2.805, -2.296], [0.0, 0.0, -2.296], [-1.619, 2.805, -2.296], [-6.478, -0.0, -0.316], [-8.097, 2.805, -0.316], [-3.239, -0.0, -0.316], [-4.858, 2.805, -0.316], [0.0, 0.0, -0.316], [-1.619, 2.805, -0.316], [-8.097, 4.675, 0.316], [-0.0, 1.87, 0.316], [-4.858, 4.675, 0.316], [-6.478, 1.87, 0.316], [-1.619, 4.675, 0.316], [-3.239, 1.87, 0.316], [-8.097, 4.675, 2.296], [-0.0, 1.87, 2.296], [-4.858, 4.675, 2.296], [-6.478, 1.87, 2.296], [-1.619, 4.675, 2.296], [-3.239, 1.87, 2.296], [-6.478, -0.0, 2.929], [-8.097, 2.805, 2.929], [-3.239, -0.0, 2.929], [-4.858, 2.805, 2.929], [0.0, 0.0, 2.929], [-1.619, 2.805, 2.929], [-6.48, 0.003, 4.914], [-8.095, 2.803, 4.912], [-3.234, -0.007, 4.91], [-4.863, 2.798, 4.91], [-0.004, -0.002, 4.912], [-1.618, 2.808, 4.915], [-8.101, 4.672, 5.523], [0.002, 1.867, 5.524], [-4.859, 4.669, 5.513], [-6.481, 1.87, 5.546], [-1.618, 4.674, 5.546], [-3.24, 1.864, 5.513], [-3.24, 1.856, 7.495], [-4.858, 4.66, 7.496], [-8.103, 4.671, 7.51], [-9.712, 1.867, 7.511], [-1.617, 4.677, 7.541], [-6.481, 1.872, 7.543], [-6.474, 5.59, 8.097], [-1.626, 2.785, 8.099], [-4.838, 2.802, 8.126], [-3.262, -0.002, 8.125], [-8.114, 2.813, 8.141], [-9.703, 0.008, 8.14], [-3.294, 5.582, 10.112], [-4.808, 2.775, 10.111], [-6.461, 5.575, 10.088], [-1.641, 2.771, 10.092], [-8.129, 2.818, 10.136], [-9.688, 0.013, 10.136], [-6.473, 1.863, 10.622], [-1.63, 4.67, 10.622], [-9.736, 1.874, 10.869], [-8.082, 4.68, 10.87], [-4.877, 4.612, 10.863], [-3.226, 1.808, 10.867], [-6.474, 0.337, 12.781], [-1.614, 3.141, 12.78], [-6.532, 3.2, 12.845], [-1.561, 0.394, 12.845], [-3.97, 4.453, 13.395], [-4.119, 1.649, 13.4], [-8.892, 1.745, 13.408], [-8.912, 4.55, 13.409], [-5.2, 3.109, 14.393], [-2.891, 0.302, 14.393], [-0.362, 3.095, 14.394], [-7.728, 0.291, 14.394], [-6.19, 4.718, 15.329], [-1.895, 1.911, 15.33], [-1.382, 4.691, 15.335], [-6.702, 1.884, 15.337], [-4.392, 2.976, 16.421], [-9.244, 2.964, 16.391], [-3.695, 5.779, 16.42], [-8.56, 5.768, 16.39], [-5.272, 4.691, 17.25], [-0.426, 4.663, 17.226], [-7.664, 1.855, 17.226], [-2.82, 1.883, 17.252], [-5.919, 0.952, 17.981], [-1.077, 0.941, 17.935], [-7.01, 3.744, 17.933], [-2.166, 3.754, 17.98], [-4.597, 4.512, 19.281], [-9.424, 4.505, 19.231], [-3.489, 1.705, 19.282], [-8.377, 1.698, 19.232], [-5.24, 0.775, 20.008], [-0.433, 0.737, 19.939], [-7.655, 3.54, 19.938], [-2.85, 3.58, 20.006], [-6.03, 2.532, 20.759], [-1.147, 2.554, 20.7], [-6.941, 5.356, 20.702], [-2.055, 5.336, 20.759], [-4.336, 0.66, 21.935], [-9.372, 0.559, 21.917], [-3.746, 3.462, 21.936], [-8.433, 3.36, 21.914]]}, "structure_relaxed_in_r2scan": {"lattice_angstrom": [[0.0, 5.61, 0.0], [-9.716, 0.0, 0.0], [-0.002, -0.301, 37.273]], "species": ["B", "B", "B", "B", "Pd", "Pd", "Pd", "Pd", "Pd", "Pd", "Pd", "Pd", "B", "B", "O", "O", "O", "O", "O", "O", "Zn", "Zn", "Zn", "Zn", "Zn", "Zn", "O", "O", "O", "O", "O", "O", "Zn", "Zn", "Zn", "Zn", "Zn", "Zn", "O", "O", "O", "O", "O", "O", "Zn", "Zn", "Zn", "Zn", "Zn", "Zn", "O", "O", "O", "O", "O", "O", "Zn", "Zn", "Zn", "Zn", "Zn", "Zn", "O", "O", "O", "O", "O", "O", "Zn", "Zn", "Zn", "Zn", "Zn", "Zn", "O", "O", "O", "O", "O", "O", "Zn", "Zn", "Zn", "Zn", "Zn", "Zn", "O", "O", "O", "O", "O", "O", "Zn", "Zn", "Zn", "Zn", "Zn", "Zn", "O", "O", "O", "O", "O", "O", "Zn", "Zn", "Zn", "Zn", "Zn", "Zn", "O", "O", "O", "O", "O", "O", "Zn", "Zn", "Zn", "Zn", "Zn", "Zn", "Pd", "Pd", "Pd", "Pd", "Pd", "Pd", "Pd", "Pd", "B", "B", "B", "B", "Pd", "Pd", "Pd", "Pd", "Pd", "Pd", "Pd", "Pd", "B", "B", "B", "B", "Pd", "Pd", "Pd", "Pd", "Pd", "Pd", "Pd", "Pd", "B", "B", "B", "B", "Pd", "Pd", "Pd", "Pd", "Pd", "Pd", "Pd", "Pd"], "cartesian_positions_angstrom": [[-7.767, 5.384, -14.67], [-0.309, 2.58, -14.67], [-4.948, 2.47, -14.187], [-3.128, 5.276, -14.189], [-6.49, 4.076, -13.678], [-1.588, 1.272, -13.68], [-6.641, 1.304, -13.749], [-1.436, 4.109, -13.75], [-9.014, 2.658, -12.9], [-8.78, 5.463, -12.901], [-4.149, 0.82, -12.848], [-3.927, 3.626, -12.848], [-6.695, -0.078, -12.144], [-1.386, 2.727, -12.144], [-6.496, 5.585, -10.808], [-1.585, 2.78, -10.809], [-8.106, 2.761, -10.72], [-9.692, 5.566, -10.72], [-3.3, 0.029, -10.684], [-4.781, 2.834, -10.684], [-6.434, 2.005, -10.22], [-1.647, 4.81, -10.221], [-8.21, 4.55, -10.081], [-9.588, 1.745, -10.081], [-4.799, 4.638, -10.064], [-3.282, 1.834, -10.065], [-6.462, 1.863, -8.205], [-1.623, 4.668, -8.205], [0.0, 1.866, -8.124], [-8.086, 4.671, -8.124], [-4.874, 4.688, -8.105], [-3.211, 1.883, -8.105], [-4.863, 2.8, -7.517], [-3.223, 5.604, -7.517], [-8.069, 2.787, -7.519], [-0.016, 5.592, -7.519], [-1.599, 2.83, -7.503], [-6.486, 0.026, -7.503], [-6.479, 0.004, -5.529], [-8.089, 2.801, -5.543], [-3.232, -0.001, -5.538], [-4.858, 2.804, -5.538], [-0.002, -0.003, -5.543], [-1.611, 2.808, -5.529], [-8.098, 4.671, -4.908], [0.007, 1.867, -4.908], [-4.856, 4.676, -4.909], [-6.472, 1.872, -4.898], [-1.618, 4.676, -4.898], [-3.235, 1.871, -4.909], [-8.097, 4.675, -2.929], [0.0, 1.87, -2.929], [-4.858, 4.675, -2.929], [-6.478, 1.87, -2.929], [-1.619, 4.675, -2.929], [-3.239, 1.87, -2.929], [-6.478, 0.0, -2.296], [-8.097, 2.805, -2.296], [-3.239, 0.0, -2.296], [-4.858, 2.805, -2.296], [0.0, 0.0, -2.296], [-1.619, 2.805, -2.296], [-6.478, 0.0, -0.316], [-8.097, 2.805, -0.316], [-3.239, 0.0, -0.316], [-4.858, 2.805, -0.316], [0.0, 0.0, -0.316], [-1.619, 2.805, -0.316], [-8.097, 4.675, 0.316], [0.0, 1.87, 0.316], [-4.858, 4.675, 0.316], [-6.478, 1.87, 0.316], [-1.619, 4.675, 0.316], [-3.239, 1.87, 0.316], [-8.097, 4.675, 2.296], [0.0, 1.87, 2.296], [-4.858, 4.675, 2.296], [-6.478, 1.87, 2.296], [-1.619, 4.675, 2.296], [-3.239, 1.87, 2.296], [-6.478, 0.0, 2.929], [-8.097, 2.805, 2.929], [-3.239, 0.0, 2.929], [-4.858, 2.805, 2.929], [0.0, 0.0, 2.929], [-1.619, 2.805, 2.929], [-6.48, -0.006, 4.902], [-8.093, 2.795, 4.901], [-3.233, -0.019, 4.898], [-4.863, 2.786, 4.898], [-0.002, -0.01, 4.901], [-1.616, 2.798, 4.902], [-8.1, 4.664, 5.542], [0.004, 1.86, 5.542], [-4.859, 4.66, 5.526], [-6.481, 1.86, 5.561], [-1.615, 4.665, 5.561], [-3.237, 1.855, 5.526], [-3.234, 1.836, 7.491], [-4.86, 4.641, 7.491], [-8.102, 4.661, 7.511], [-9.71, 1.856, 7.511], [-1.611, 4.66, 7.537], [-6.484, 1.855, 7.537], [-6.471, 5.575, 8.14], [-1.624, 2.77, 8.141], [-4.835, 2.781, 8.153], [-3.26, -0.024, 8.154], [-8.11, 2.803, 8.182], [-9.701, -0.002, 8.182], [-3.293, 5.526, 10.116], [-4.802, 2.722, 10.116], [-6.452, 5.544, 10.11], [-1.643, 2.74, 10.111], [-8.119, 2.807, 10.157], [-9.691, 0.002, 10.158], [-6.472, 1.83, 10.676], [-1.623, 4.635, 10.676], [-9.726, 1.87, 10.928], [-8.084, 4.675, 10.928], [-4.872, 4.552, 10.9], [-3.222, 1.748, 10.9], [-6.425, 0.338, 12.858], [-1.656, 3.141, 12.857], [-6.558, 3.194, 12.882], [-1.524, 0.387, 12.882], [-4.011, 4.532, 13.426], [-4.072, 1.728, 13.428], [-8.884, 1.77, 13.453], [-8.914, 4.575, 13.454], [-5.223, 3.168, 14.4], [-2.859, 0.363, 14.4], [-0.383, 3.145, 14.411], [-7.699, 0.341, 14.411], [-6.449, 4.556, 15.447], [-1.633, 1.751, 15.447], [-1.608, 4.554, 15.415], [-6.474, 1.75, 15.415], [-4.064, 3.344, 16.227], [-8.927, 3.322, 16.206], [-4.018, 6.149, 16.227], [-8.871, 6.127, 16.207], [-5.246, 4.758, 17.188], [-0.414, 4.732, 17.148], [-7.667, 1.927, 17.148], [-2.835, 1.953, 17.187], [-6.434, 0.547, 18.167], [-1.615, 0.524, 18.136], [-6.467, 3.329, 18.136], [-1.647, 3.352, 18.167], [-4.081, 4.922, 18.992], [-8.91, 4.908, 18.891], [-4.0, 2.118, 18.991], [-8.888, 2.103, 18.891], [-5.244, 0.75, 19.984], [-0.427, 0.67, 19.884], [-7.654, 3.475, 19.884], [-2.838, 3.554, 19.984], [-6.403, 2.17, 20.915], [-1.578, 2.134, 20.839], [-6.502, 4.938, 20.839], [-1.678, 4.975, 20.914], [-4.035, 0.845, 21.729], [-8.897, 0.904, 21.572], [-4.046, 3.649, 21.73], [-8.9, 3.71, 21.571]]}}, {"contact_face": "(120)", "contact_strains_percent": [4.6, 2.9], "area_angstrom2": 72.7, "formula": "B24O72Pd48Zn72", "electron_barrier_eV": null, "hole_barrier_eV": null, "interface_energy_J_per_m2": 0.89, "rough_electron_barrier_at_the_opposite_face_eV": null, "k_mesh": [4, 2, 1], "largest_force_eV_per_angstrom": 0.1, "relaxation_settled": true, "thickest_mixed_layer_angstrom": 0.0, "contact_atoms": 72, "contact_atoms_over_3.6_angstrom_from_the_semiconductors": 47, "structure_from_the_learned_potential": {"lattice_angstrom": [[6.478, 0.0, 0.0], [0.0, 11.219, 0.0], [-3.156, 4.052, 36.869]], "species": ["B", "B", "Pd", "Pd", "Pd", "Pd", "B", "B", "Pd", "Pd", "Pd", "Pd", "Pd", "Pd", "Pd", "Pd", "B", "B", "B", "B", "Zn", "Zn", "O", "O", "O", "O", "O", "O", "O", "O", "Zn", "Zn", "Zn", "Zn", "Zn", "Zn", "Zn", "O", "O", "O", "O", "O", "O", "O", "O", "Zn", "Zn", "Zn", "Zn", "Zn", "Zn", "Zn", "O", "O", "O", "O", "O", "O", "O", "O", "Zn", "Zn", "Zn", "Zn", "Zn", "Zn", "Zn", "Zn", "O", "O", "O", "O", "O", "O", "O", "O", "Zn", "Zn", "Zn", "Zn", "Zn", "Zn", "Zn", "Zn", "O", "O", "O", "O", "O", "O", "O", "O", "Zn", "Zn", "Zn", "Zn", "Zn", "Zn", "Zn", "Zn", "O", "O", "O", "O", "O", "O", "O", "O", "Zn", "Zn", "Zn", "Zn", "Zn", "Zn", "Zn", "Zn", "O", "O", "O", "O", "O", "O", "O", "O", "Zn", "Zn", "Zn", "Zn", "Zn", "Zn", "Zn", "Zn", "O", "O", "O", "O", "O", "O", "O", "O", "Zn", "Zn", "Zn", "Zn", "Zn", "Zn", "Zn", "Zn", "O", "O", "O", "O", "O", "O", "O", "O", "Zn", "Zn", "Zn", "Zn", "Zn", "Zn", "Zn", "Zn", "B", "Pd", "B", "Pd", "Pd", "Pd", "Pd", "Pd", "Pd", "Pd", "B", "B", "Pd", "Pd", "Pd", "B", "B", "Pd", "Pd", "Pd", "Pd", "Pd", "B", "B", "Pd", "Pd", "Pd", "Pd", "B", "B", "Pd", "Pd", "Pd", "Pd", "B", "B", "Pd", "Pd", "Pd", "Pd", "B", "B", "Pd", "Pd", "Pd", "Pd", "B", "B", "Pd", "Pd", "Pd", "Pd"], "cartesian_positions_angstrom": [[3.242, 1.896, -15.433], [6.482, 1.893, -15.434], [6.495, 6.033, -15.142], [3.238, 6.035, -15.142], [4.861, 0.518, -15.194], [1.624, 0.519, -15.193], [4.862, 9.802, -14.156], [1.623, 9.806, -14.153], [4.864, 7.797, -13.654], [1.624, 7.802, -13.65], [6.482, 2.259, -13.365], [3.242, 2.257, -13.364], [1.624, 4.676, -13.176], [4.863, 4.678, -13.179], [0.002, 10.446, -13.006], [3.243, 10.445, -13.005], [3.248, 5.272, -11.964], [0.008, 5.272, -11.964], [4.865, 2.913, -12.079], [1.626, 2.912, -12.077], [6.48, 8.014, -11.655], [3.244, 8.013, -11.655], [0.003, 10.938, -10.775], [3.242, 10.938, -10.775], [3.245, 5.764, -10.766], [0.006, 5.764, -10.767], [1.625, 2.492, -10.833], [4.864, 2.493, -10.836], [1.623, 8.151, -10.572], [4.862, 8.151, -10.568], [4.862, 10.059, -10.069], [3.245, 1.524, -10.124], [0.005, 1.524, -10.124], [1.623, 10.059, -10.068], [4.867, 6.406, -9.518], [1.628, 6.408, -9.517], [4.855, 8.367, -7.534], [4.859, 10.264, -8.107], [3.235, 7.34, -8.161], [-0.002, 7.34, -8.162], [0.003, 1.87, -8.223], [3.242, 1.87, -8.223], [1.621, 4.819, -8.194], [4.86, 4.82, -8.192], [1.62, 10.263, -8.105], [1.622, 2.905, -7.667], [4.861, 2.905, -7.665], [3.239, 11.219, -7.489], [6.478, 11.219, -7.489], [1.616, 8.368, -7.531], [3.24, 5.525, -7.344], [6.48, 5.525, -7.344], [-0.0, 0.014, -5.528], [3.239, 11.233, -5.528], [1.62, 2.809, -5.647], [6.478, 5.593, -5.422], [4.859, 2.809, -5.646], [3.239, 5.593, -5.422], [1.619, 8.416, -5.551], [4.857, 8.415, -5.554], [4.858, 10.283, -4.905], [1.619, 10.284, -4.904], [6.478, 1.895, -4.933], [4.858, 4.624, -4.875], [3.239, 1.895, -4.933], [1.619, 4.624, -4.875], [6.476, 7.495, -4.896], [3.238, 7.495, -4.896], [4.858, 10.284, -2.929], [1.619, 10.284, -2.929], [6.478, 1.87, -2.929], [4.858, 4.675, -2.929], [3.239, 1.87, -2.929], [1.619, 4.675, -2.929], [6.478, 7.48, -2.929], [3.239, 7.48, -2.929], [0.0, 0.0, -2.296], [3.239, 11.219, -2.296], [1.619, 2.805, -2.296], [6.478, 5.61, -2.296], [4.858, 2.805, -2.296], [3.239, 5.61, -2.296], [1.619, 8.415, -2.296], [4.858, 8.415, -2.296], [0.0, 0.0, -0.316], [3.239, 11.219, -0.316], [1.619, 2.805, -0.316], [6.478, 5.61, -0.316], [4.858, 2.805, -0.316], [3.239, 5.61, -0.316], [1.619, 8.415, -0.316], [4.858, 8.415, -0.316], [4.858, 10.284, 0.316], [1.619, 10.284, 0.316], [6.478, 1.87, 0.316], [4.858, 4.675, 0.316], [3.239, 1.87, 0.316], [1.619, 4.675, 0.316], [6.478, 7.48, 0.316], [3.239, 7.48, 0.316], [4.858, 10.284, 2.296], [1.619, 10.284, 2.296], [6.478, 1.87, 2.296], [4.858, 4.675, 2.296], [3.239, 1.87, 2.296], [1.619, 4.675, 2.296], [6.478, 7.48, 2.296], [3.239, 7.48, 2.296], [0.0, 0.0, 2.929], [3.239, 11.219, 2.929], [1.619, 2.805, 2.929], [6.478, 5.61, 2.929], [4.858, 2.805, 2.929], [3.239, 5.61, 2.929], [1.619, 8.415, 2.929], [4.858, 8.415, 2.929], [-0.001, 0.014, 4.903], [3.241, 11.23, 4.908], [1.616, 2.813, 4.919], [6.474, 5.599, 4.92], [4.859, 2.817, 4.923], [3.24, 5.599, 4.92], [1.619, 8.398, 4.909], [4.857, 8.402, 4.908], [4.863, 10.275, 5.492], [1.615, 10.276, 5.48], [6.477, 1.877, 5.528], [4.856, 4.683, 5.56], [3.236, 1.882, 5.519], [1.618, 4.68, 5.554], [6.474, 7.466, 5.533], [3.24, 7.466, 5.534], [1.612, 10.274, 7.452], [4.873, 10.272, 7.467], [6.472, 7.462, 7.52], [-0.011, 1.879, 7.529], [3.242, 1.892, 7.52], [1.617, 4.682, 7.547], [3.242, 7.461, 7.522], [4.856, 4.674, 7.571], [4.857, 2.805, 8.092], [3.238, 11.203, 8.021], [1.617, 8.417, 8.081], [4.857, 8.417, 8.109], [0.006, 11.207, 8.085], [3.23, 5.608, 8.195], [1.611, 2.81, 8.145], [0.002, 5.61, 8.189], [3.238, 11.151, 9.964], [0.03, 11.147, 10.048], [1.616, 8.43, 10.066], [4.852, 8.439, 10.101], [1.608, 2.787, 10.116], [0.02, 5.65, 10.178], [3.207, 5.644, 10.188], [4.814, 2.838, 10.265], [3.217, 7.579, 10.786], [0.007, 7.59, 10.788], [4.857, 10.322, 10.769], [1.649, 10.262, 10.807], [3.011, 1.627, 10.868], [1.608, 4.629, 10.937], [4.864, 5.029, 11.104], [0.309, 1.574, 11.037], [4.888, 2.724, 11.608], [4.8, 0.888, 12.802], [3.356, 10.478, 12.909], [3.353, 6.269, 13.033], [0.072, 6.291, 13.025], [3.272, 3.409, 12.902], [0.007, 3.4, 12.901], [1.823, 0.662, 12.995], [1.794, 9.022, 13.112], [4.921, 9.087, 13.127], [4.949, 7.141, 14.051], [1.711, 7.111, 14.048], [0.035, 10.878, 14.9], [1.699, 5.156, 15.025], [4.946, 5.185, 15.08], [3.329, 3.776, 14.979], [0.063, 3.773, 14.996], [3.384, 10.756, 15.016], [3.332, 7.891, 15.235], [0.096, 7.969, 15.193], [4.938, 2.38, 15.215], [1.686, 2.381, 15.165], [4.972, 0.401, 16.111], [1.685, 0.371, 15.99], [4.968, 9.727, 17.154], [1.698, 9.729, 17.11], [3.318, 4.024, 17.095], [0.091, 4.017, 17.105], [3.327, 8.34, 17.268], [0.093, 8.316, 17.26], [3.302, 1.104, 17.279], [0.116, 1.096, 17.293], [4.95, 6.926, 17.419], [1.706, 6.912, 17.398], [4.943, 4.871, 18.162], [1.705, 4.874, 18.175], [4.944, 2.94, 19.181], [1.71, 2.944, 19.191], [3.32, 8.748, 19.314], [0.1, 8.741, 19.315], [3.323, 1.54, 19.363], [0.089, 1.544, 19.368], [3.328, 5.585, 19.356], [0.086, 5.588, 19.357], [4.946, 11.374, 19.585], [1.708, 11.367, 19.598], [4.95, 9.423, 20.562], [1.709, 9.426, 20.592], [4.947, 7.312, 21.158], [1.71, 7.309, 21.163], [3.327, 2.056, 21.39], [0.086, 2.058, 21.391]]}, "structure_relaxed_in_r2scan": {"lattice_angstrom": [[6.478, 0.0, 0.0], [0.0, 11.219, 0.0], [-3.153, 4.04, 36.82]], "species": ["B", "B", "Pd", "Pd", "Pd", "Pd", "B", "B", "Pd", "Pd", "Pd", "Pd", "Pd", "Pd", "Pd", "Pd", "B", "B", "B", "B", "Zn", "Zn", "O", "O", "O", "O", "O", "O", "O", "O", "Zn", "Zn", "Zn", "Zn", "Zn", "Zn", "Zn", "O", "O", "O", "O", "O", "O", "O", "O", "Zn", "Zn", "Zn", "Zn", "Zn", "Zn", "Zn", "O", "O", "O", "O", "O", "O", "O", "O", "Zn", "Zn", "Zn", "Zn", "Zn", "Zn", "Zn", "Zn", "O", "O", "O", "O", "O", "O", "O", "O", "Zn", "Zn", "Zn", "Zn", "Zn", "Zn", "Zn", "Zn", "O", "O", "O", "O", "O", "O", "O", "O", "Zn", "Zn", "Zn", "Zn", "Zn", "Zn", "Zn", "Zn", "O", "O", "O", "O", "O", "O", "O", "O", "Zn", "Zn", "Zn", "Zn", "Zn", "Zn", "Zn", "Zn", "O", "O", "O", "O", "O", "O", "O", "O", "Zn", "Zn", "Zn", "Zn", "Zn", "Zn", "Zn", "Zn", "O", "O", "O", "O", "O", "O", "O", "O", "Zn", "Zn", "Zn", "Zn", "Zn", "Zn", "Zn", "Zn", "O", "O", "O", "O", "O", "O", "O", "O", "Zn", "Zn", "Zn", "Zn", "Zn", "Zn", "Zn", "Zn", "B", "Pd", "B", "Pd", "Pd", "Pd", "Pd", "Pd", "Pd", "Pd", "B", "B", "Pd", "Pd", "Pd", "B", "B", "Pd", "Pd", "Pd", "Pd", "Pd", "B", "B", "Pd", "Pd", "Pd", "Pd", "B", "B", "Pd", "Pd", "Pd", "Pd", "B", "B", "Pd", "Pd", "Pd", "Pd", "B", "B", "Pd", "Pd", "Pd", "Pd", "B", "B", "Pd", "Pd", "Pd", "Pd"], "cartesian_positions_angstrom": [[3.241, 1.801, -15.375], [6.484, 1.803, -15.356], [6.488, 5.981, -15.171], [3.236, 5.985, -15.168], [4.861, 0.429, -15.14], [1.624, 0.428, -15.142], [4.858, 9.691, -14.105], [1.623, 9.689, -14.098], [4.859, 7.669, -13.597], [1.624, 7.668, -13.596], [6.484, 2.158, -13.286], [3.239, 2.148, -13.295], [1.622, 4.679, -13.196], [4.863, 4.681, -13.196], [0.001, 10.401, -12.962], [3.242, 10.399, -12.956], [3.239, 5.338, -12.012], [0.008, 5.341, -12.015], [4.848, 2.908, -12.068], [1.636, 2.916, -12.061], [6.482, 8.061, -11.637], [3.24, 8.06, -11.636], [0.002, 10.964, -10.727], [3.242, 10.963, -10.724], [3.243, 5.781, -10.784], [0.003, 5.782, -10.786], [1.622, 2.577, -10.79], [4.862, 2.575, -10.795], [1.621, 8.164, -10.524], [4.862, 8.164, -10.528], [4.862, 10.073, -10.042], [3.242, 1.569, -10.146], [0.002, 1.57, -10.148], [1.621, 10.074, -10.042], [4.863, 6.386, -9.558], [1.623, 6.386, -9.557], [4.858, 8.369, -7.54], [4.859, 10.273, -8.075], [3.239, 7.349, -8.136], [-0.001, 7.348, -8.136], [0.001, 1.884, -8.225], [3.24, 1.884, -8.224], [1.621, 4.831, -8.187], [4.86, 4.831, -8.187], [1.62, 10.274, -8.074], [1.621, 2.915, -7.682], [4.86, 2.915, -7.682], [3.24, 11.236, -7.49], [6.478, 11.237, -7.49], [1.619, 8.369, -7.541], [3.241, 5.54, -7.347], [6.479, 5.54, -7.346], [0.0, 0.022, -5.52], [3.239, 11.242, -5.52], [1.62, 2.817, -5.648], [6.478, 5.596, -5.418], [4.859, 2.817, -5.648], [3.239, 5.596, -5.419], [1.619, 8.417, -5.547], [4.858, 8.417, -5.546], [4.859, 10.288, -4.913], [1.62, 10.288, -4.913], [6.478, 1.904, -4.94], [4.859, 4.631, -4.88], [3.239, 1.904, -4.94], [1.62, 4.631, -4.88], [6.478, 7.501, -4.902], [3.239, 7.501, -4.902], [4.858, 10.284, -2.929], [1.619, 10.284, -2.929], [6.478, 1.87, -2.929], [4.858, 4.675, -2.929], [3.239, 1.87, -2.929], [1.619, 4.675, -2.929], [6.478, 7.48, -2.929], [3.239, 7.48, -2.929], [0.0, 0.0, -2.296], [3.239, 11.219, -2.296], [1.619, 2.805, -2.296], [6.478, 5.61, -2.296], [4.858, 2.805, -2.296], [3.239, 5.61, -2.296], [1.619, 8.415, -2.296], [4.858, 8.415, -2.296], [0.0, 0.0, -0.316], [3.239, 11.219, -0.316], [1.619, 2.805, -0.316], [6.478, 5.61, -0.316], [4.858, 2.805, -0.316], [3.239, 5.61, -0.316], [1.619, 8.415, -0.316], [4.858, 8.415, -0.316], [4.858, 10.284, 0.316], [1.619, 10.284, 0.316], [6.478, 1.87, 0.316], [4.858, 4.675, 0.316], [3.239, 1.87, 0.316], [1.619, 4.675, 0.316], [6.478, 7.48, 0.316], [3.239, 7.48, 0.316], [4.858, 10.284, 2.296], [1.619, 10.284, 2.296], [6.478, 1.87, 2.296], [4.858, 4.675, 2.296], [3.239, 1.87, 2.296], [1.619, 4.675, 2.296], [6.478, 7.48, 2.296], [3.239, 7.48, 2.296], [0.0, 0.0, 2.929], [3.239, 11.219, 2.929], [1.619, 2.805, 2.929], [6.478, 5.61, 2.929], [4.858, 2.805, 2.929], [3.239, 5.61, 2.929], [1.619, 8.415, 2.929], [4.858, 8.415, 2.929], [-0.002, 0.023, 4.894], [3.241, 11.238, 4.9], [1.614, 2.814, 4.908], [6.474, 5.605, 4.908], [4.858, 2.82, 4.909], [3.24, 5.606, 4.907], [1.62, 8.406, 4.897], [4.856, 8.41, 4.896], [4.864, 10.284, 5.501], [1.615, 10.285, 5.488], [6.474, 1.886, 5.547], [4.856, 4.686, 5.566], [3.236, 1.891, 5.536], [1.619, 4.684, 5.556], [6.475, 7.476, 5.536], [3.241, 7.474, 5.542], [1.61, 10.289, 7.446], [4.874, 10.284, 7.462], [6.472, 7.48, 7.505], [-0.02, 1.894, 7.535], [3.241, 1.908, 7.52], [1.619, 4.686, 7.529], [3.243, 7.476, 7.514], [4.854, 4.678, 7.555], [4.853, 2.819, 8.142], [3.24, 11.214, 8.038], [1.618, 8.431, 8.103], [4.859, 8.429, 8.137], [0.006, 11.218, 8.112], [3.23, 5.617, 8.205], [1.608, 2.824, 8.179], [0.004, 5.622, 8.187], [3.241, 11.177, 9.969], [0.03, 11.165, 10.064], [1.618, 8.457, 10.073], [4.854, 8.458, 10.111], [1.599, 2.798, 10.136], [0.024, 5.669, 10.145], [3.209, 5.654, 10.173], [4.77, 2.856, 10.265], [3.214, 7.582, 10.8], [0.015, 7.596, 10.809], [4.854, 10.344, 10.804], [1.653, 10.284, 10.832], [2.999, 1.642, 10.901], [1.6, 4.677, 10.97], [4.877, 5.123, 11.132], [0.315, 1.585, 11.084], [4.902, 2.73, 11.594], [4.814, 0.916, 12.797], [3.355, 10.52, 12.916], [3.359, 6.287, 13.04], [0.069, 6.311, 13.042], [3.298, 3.494, 12.879], [-0.033, 3.496, 12.885], [1.818, 0.686, 12.993], [1.796, 9.068, 13.134], [4.931, 9.157, 13.158], [4.953, 7.192, 14.033], [1.714, 7.155, 14.049], [0.041, 10.937, 14.908], [1.709, 5.161, 15.008], [4.937, 5.196, 15.102], [3.333, 3.767, 14.969], [0.068, 3.789, 14.984], [3.368, 10.787, 15.045], [3.337, 7.918, 15.232], [0.098, 8.011, 15.188], [4.944, 2.373, 15.221], [1.685, 2.377, 15.143], [4.964, 0.392, 16.142], [1.688, 0.384, 16.047], [4.972, 9.708, 17.198], [1.694, 9.714, 17.159], [3.311, 4.044, 17.094], [0.1, 4.026, 17.101], [3.329, 8.317, 17.261], [0.098, 8.275, 17.252], [3.303, 1.146, 17.289], [0.112, 1.111, 17.303], [4.949, 6.884, 17.372], [1.713, 6.868, 17.342], [4.947, 4.846, 18.194], [1.707, 4.849, 18.218], [4.943, 2.896, 19.19], [1.709, 2.899, 19.212], [3.323, 8.585, 19.318], [0.099, 8.588, 19.319], [3.323, 1.484, 19.375], [0.092, 1.492, 19.379], [3.331, 5.557, 19.383], [0.087, 5.573, 19.369], [4.946, 11.319, 19.578], [1.709, 11.311, 19.592], [4.948, 9.321, 20.519], [1.71, 9.318, 20.544], [4.948, 7.232, 21.211], [1.711, 7.227, 21.216], [3.327, 1.931, 21.414], [0.087, 1.941, 21.414]]}}], "notes_on_the_results": {"why_null": "Values of electron_barrier_eV, hole_barrier_eV, barrier_standard_error_eV, barrier_standard_error_is and rough_electron_barrier_at_the_opposite_face_eV that aren't known to be sound are left out.", "notes": ["the search could add or remove atoms at the chemical potentials given, as if from a reservoir, and the interface energy includes what that gained; had the two crystals been their only source, with pure elements left over, the same cells would give 0.93 J/m², or less if those elements reacted in turn", "in cell 3 the thin contact has sheared, changed its structure or lost its order, as most atoms in its middle have left its crystal's sites, and the interface energy includes what that gained"]}, "run_times": ["structure search with the learned potential PET-MAD, 5 runs (167 to 216 atoms): 590 to 931 s each on 16 vCPUs (AMD EPYC, Intel Xeon).", "r²SCAN relaxation in our DFT code, 3 runs (169 to 216 atoms): 211 to 540 s each on 16 vCPUs (AMD EPYC).", "r²SCAN single point in our DFT code (169 atoms): 3,349 s on 16 vCPUs (Intel Xeon).", "r²SCAN single point in our DFT code, 2 runs (198 to 216 atoms): 226 to 249 s each on 16 vCPUs (AMD EPYC, Intel Xeon).", "structure search with the learned potential PET-MAD (166 atoms): 1,486 s on 16 vCPUs (AMD EPYC).", "r²SCAN relaxation of a contact's cell in our DFT code (166 atoms): 540 s on 16 vCPUs (Intel Xeon).", "r²SCAN single point of a contact's cell in our DFT code (166 atoms): 797 s on 32 vCPUs (Intel Xeon).", "r²SCAN single point of the bulk semiconductor in our DFT code (4 atoms): 3 s on 16 vCPUs (AMD EPYC).", "r²SCAN single points of the bulk references in our DFT code, 6 runs (1 to 12 atoms): 3 to 11 s each on 8 vCPUs (AMD EPYC, Intel Xeon)."]}